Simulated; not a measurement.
{"formula": "MgHgS2", "space_group": "Cm", "property": "phonon spectrum", "method": {"name": "harmonic phonons by finite displacements in r²SCAN", "program": "The DFT code for the forces and phonopy 4.13 for the interpolation, with our own scripts for the force constants and sums", "known_error": "In our tests of r²SCAN on insulators without moments, the highest optical frequency at Γ, without any longitudinal shift, was typically 1.3% from the measured one (91 crystals) and the entropy at 298 K 1.2% (62), with nine in ten within about 6 and 4%, but one soft polar mode was 30% too low."}, "notes": ["The force constants are from frozen waves at 6 distinct wavevectors, on a superlattice that is at least 8 Å across.", "The LO–TO splitting is from Born charges and ε∞ found by perturbation theory with r²SCAN.", "The optical frequencies at Γ are without the shift of the longitudinal modes.", "On a superlattice under 10 Å across the displacements may be off by 5% or more, since it has few of the long waves on which they rest.", "The sums over the modes are given whether or not the crystal survives to each temperature, and leave out anharmonicity and thermal expansion.", "An instability between the calculated wavevectors could be missed, as could a weak one to a uniform strain.", "The Debye temperature is that of a Debye spectrum with the same mean frequency, and can lie far from the usual one, which rests on the sound waves.", "The dispersion's lines are in the reciprocal axes of the conventional cell, and run from Γ up to the wave that doubles the primitive cell. A point with * is interpolated, which is least sure for the lowest branches, and can make a real mode imaginary. At ζ = 0 the longitudinal modes have their shift for that direction. On a superlattice under 10 Å across, a low mode with * can be off by half or more, as one was in our test of HfVGe.", "Wavevectors q are in the reciprocal axes of the conventional cell.", "The values leave out spin–orbit coupling.", "The remaining notes are on the crystal's structure and ground state.", "The gap in r²SCAN is typically 20 to 30% too narrow, by our tests."], "structure": {"cell": {"a": 15.081, "b": 4.116, "c": 7.058, "beta": 117.5}, "sites": [["Mg", "2a", 0, 0, 0], ["Mg", "2a", 0.255, 0, 0.5928], ["Hg", "2a", 0.5037, 0, 0.4975], ["Hg", "2a", 0.748, 0, 0.0805], ["S", "2a", 0.0712, 0, 0.3911], ["S", "2a", 0.313, 0, 0.3206], ["S", "2a", 0.5568, 0, 0.9], ["S", "2a", 0.8156, 0, 0.8062]], "relaxed_in": "r²SCAN", "starting_structure": "a calculated one from the Alexandria database"}, "values": {"has_imaginary_modes": false, "highest_frequency_cm-1": 380, "optical_frequencies_at_gamma_cm-1": [24, 30, 51, 55, 57, 94, 150, 160, 205, 212, 213, 225, 270, 276, 287, 316, 323, 328, 332, 340, 344], "highest_longitudinal_frequency_at_gamma_cm-1": 380, "frequencies_at_zone_boundary_cm-1": {"q = (1, 0, 0)": [23, 23, 30, 31, 52, 60, 66, 84, 137, 140, 161, 186, 205, 229, 241, 260, 266, 279, 317, 330, 332, 344, 354, 362], "q = (1, 0, 1/2)": [25, 25, 26, 44, 66, 69, 71, 79, 100, 164, 172, 205, 206, 222, 228, 263, 267, 280, 321, 331, 335, 339, 344, 380], "q = (0, 0, 1/2)": [25, 26, 33, 35, 53, 64, 74, 94, 137, 145, 172, 183, 210, 226, 243, 250, 272, 276, 319, 324, 331, 344, 355, 375], "q = (1/2, 1/2, 1/2)": [25, 27, 33, 43, 48, 62, 105, 126, 158, 178, 206, 221, 235, 260, 263, 277, 278, 282, 316, 320, 326, 330, 332, 340], "q = (1/2, 1/2, 0)": [28, 32, 39, 50, 57, 71, 107, 133, 162, 183, 212, 222, 234, 257, 266, 273, 276, 279, 313, 321, 325, 333, 336, 339]}, "dispersion_cm-1": {"(ζ, 0, 0)": {"ζ = 0": [0, 0, 0, 24, 30, 53, 55, 60, 94, 152, 161, 206, 212, 225, 242, 272, 276, 287, 321, 323, 332, 334, 344, 375], "ζ = 1/4*": [9, 10, 24, 27, 31, 54, 56, 68, 93, 151, 160, 205, 211, 226, 243, 268, 277, 283, 320, 326, 332, 336, 344, 373], "ζ = 1/2*": [17, 18, 24, 32, 42, 56, 60, 90, 91, 150, 160, 200, 208, 227, 244, 262, 273, 280, 319, 329, 332, 343, 344, 370], "ζ = 3/4*": [21, 24, 25, 33, 49, 59, 64, 86, 118, 148, 160, 192, 206, 229, 242, 259, 268, 280, 317, 330, 332, 344, 350, 365], "ζ = 1": [23, 23, 30, 31, 52, 60, 66, 84, 137, 140, 161, 186, 205, 229, 241, 260, 266, 279, 317, 330, 332, 344, 354, 362]}, "(0, ζ, 0)": {"ζ = 0": [0, 0, 0, 24, 30, 51, 57, 62, 94, 150, 160, 205, 213, 224, 246, 270, 276, 287, 316, 323, 328, 336, 340, 378], "ζ = 1/4*": [19, 27, 29, 47, 53, 58, 72, 135, 138, 157, 181, 211, 220, 251, 262, 267, 274, 278, 309, 317, 324, 333, 341, 368], "ζ = 1/2*": [28, 29, 40, 50, 58, 72, 108, 131, 162, 181, 213, 223, 232, 260, 268, 270, 274, 279, 313, 323, 327, 330, 336, 338], "ζ = 3/4*": [25, 32, 40, 42, 52, 63, 118, 122, 152, 164, 170, 197, 238, 245, 249, 255, 264, 275, 310, 322, 332, 340, 351, 355], "ζ = 1": [23, 23, 30, 31, 52, 60, 66, 84, 137, 140, 161, 186, 205, 229, 241, 260, 266, 279, 317, 330, 332, 344, 354, 362]}, "(0, 0, ζ)": {"ζ = 0": [0, 0, 0, 24, 30, 54, 55, 60, 94, 153, 161, 206, 212, 225, 234, 274, 280, 288, 318, 324, 328, 332, 344, 379], "ζ = 1/8*": [11, 11, 24, 27, 32, 55, 57, 67, 94, 155, 161, 205, 212, 225, 235, 268, 278, 286, 319, 324, 332, 333, 344, 378], "ζ = 1/4*": [20, 21, 25, 36, 43, 58, 64, 89, 95, 157, 162, 201, 211, 225, 239, 256, 276, 283, 319, 324, 332, 343, 344, 377], "ζ = 3/8*": [24, 25, 29, 37, 51, 62, 71, 95, 117, 154, 167, 192, 210, 226, 242, 250, 273, 279, 319, 324, 331, 344, 352, 376], "ζ = 1/2": [25, 26, 33, 35, 53, 64, 74, 94, 137, 145, 172, 183, 210, 226, 243, 250, 272, 276, 319, 324, 331, 344, 355, 375]}}, "density_of_states": {"bin_width_cm-1": 20, "percent_of_modes": [1, 12, 9, 4, 2, 3, 4, 4, 5, 2, 5, 6, 5, 12, 1, 4, 13, 6, 2]}, "mean_frequency_cm-1": 195, "mean_frequency_by_element_cm-1": {"Mg": 252, "Hg": 57, "S": 236}, "debye_temperature_of_the_mean_frequency_K": 374, "widest_gap_cm-1": 19, "branch_groups": [{"branches": 18, "range_cm-1": [0, 288], "kinetic_energy_percent": {"S": 52, "Hg": 33, "Mg": 15}}, {"branches": 6, "range_cm-1": [307, 380], "kinetic_energy_percent": {"Mg": 56, "S": 44}}], "zero_point_energy_meV_per_atom": 36.3, "vibrational_free_energy_meV_per_atom": {"50 K": 35, "100 K": 29, "200 K": 8, "298 K": -23, "600 K": -161, "1000 K": -402}, "vibrational_entropy_J_per_K_mol_atoms": {"50 K": 6.9, "100 K": 14.2, "200 K": 26.2, "298 K": 34.8, "600 K": 51.4, "1000 K": 64.0}, "isochoric_heat_capacity_J_per_K_mol_atoms": {"50 K": 7.6, "100 K": 13.8, "200 K": 20.5, "298 K": 22.7, "600 K": 24.3, "1000 K": 24.7}, "isochoric_specific_heat_at_298_K_J_per_g_K": 0.314, "mean_on_site_force_constant_N_per_m": {"Mg": 105, "Hg": 71, "S": 118}, "rms_displacement_along_one_axis_at_298_K_Å": {"Mg": 0.135, "Hg": 0.181, "S": 0.134}, "rms_displacement_along_one_axis_at_0_K_Å": {"Mg": 0.062, "Hg": 0.047, "S": 0.055}, "rms_displacement_by_axis_at_298_K_Å": {"Mg": {"a": 0.138, "b": 0.125, "c": 0.14}, "Hg": {"a": 0.181, "b": 0.171, "c": 0.185}, "S": {"a": 0.135, "b": 0.124, "c": 0.139}}}, "ground_state": {"method": "r²SCAN", "program": "dft", "energy_above_hull_meV_per_atom": 36, "magnetic_order": "none"}, "notes_on_the_results": {"notes": ["The zone's boundary is listed only where a wave doubles the cell. The softest mode there has 91% of its kinetic energy on Hg, and moves the atoms mostly along b. Hg moves furthest."]}, "run_times": {"this_property": ["r²SCAN single point, 33 runs (8 atoms, 128 k-points): 19 to 24 s each on 4 vCPUs (AMD EPYC), summing to 12 min.", "r²SCAN single point, 98 runs (16 atoms, 64 k-points): 8 to 15 s each on 16 vCPUs (AMD EPYC), summing to 19 min.", "r²SCAN DFPT permittivity and Born charges with their ground state (8 atoms, 135 k-points, further k-points of its own for the field's response): 49 s on 16 vCPUs (AMD EPYC).", "phonopy, phonon spectrum and thermal properties from given force constants (8 atoms): 3 s on 4 vCPUs (Intel Xeon).", "phonopy, phonon density of states from given force constants (8 atoms): 2 s on 4 vCPUs (Intel Xeon).", "phonopy, phonon dispersion from given force constants (8 atoms): 2 s on 4 vCPUs (Intel Xeon).", "Together these used 6.1 vCPU-hours."]}}